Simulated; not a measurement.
{"formula": "Ca2IrGa6", "space_group": "C2/m", "property": "optical response and colour of a metal", "method": {"name": "r²SCAN", "program": "dft", "known_error": "In our tests on 21 metals, its reflectance near 633 nm missed the measured one by 4 percentage points in the median, but by 19 to 28 in copper, TiN and AuAl₂, and in an earlier test by 38 in VN."}, "notes": ["The spectrum is that of independent particles, without local fields or spin–orbit coupling. The free electrons' damping isn't calculated, but taken as 0.1 eV. The transitions between bands are smeared by 0.1 eV, and their lifetimes, which would smooth peaks and dips, are left out.", "A reflectance is a flat surface's at normal incidence, and the colour is that of its mirror reflection in daylight. They and ε are means over polarisations. The film is free-standing and has that mean ε, and the sunlight is AM1.5G. The sphere is far smaller than the wavelength, and a value for a range is a mean over photon energy.", "The lowest plasmon is taken as the first energy at which ε₁ rises through zero with an ε₂ under 2, or under 5 if that zero is sharp. The strongest peak of energy loss can lie far higher. Over 8 eV ε₁ often grazes zero, so the plasmon can be many eV wide, and another zero could have counted. Its energy hasn't been tested against measurement."], "structure": {"cell": {"a": 10.078, "b": 5.736, "c": 6.025, "beta": 105.99}, "sites": [["Ca", "4i", 0.352, 0, 0.1439], ["Ir", "2a", 0, 0, 0], ["Ga", "4i", 0.1193, 0, 0.6823], ["Ga", "8j", 0.131, 0.2719, 0.3313]], "relaxed_in": "r²SCAN", "starting_structure": "a calculated one from the Alexandria database"}, "values": {"unscreened_plasma_energy_of_free_electrons_eV": 3.62, "least_unscreened_plasma_energy_over_polarisations_eV": 3.29, "polarisation_of_plasmon_and_onset": "in the direction in which the crystal conducts best", "lowest_plasmon_eV": 14.14, "interband_onset_eV": null, "reflectance_percent": {"450 nm": 55, "550 nm": 60, "633 nm": 61, "650 nm": 61}, "permittivity_at_633_nm": {"ε1": -2.9, "ε2": 29}, "interband_ε2": {"0.5 eV": 36, "0.75 eV": 32, "1 eV": 39, "1.25 eV": 40, "1.5 eV": 33, "2 eV": 28, "3 eV": 17, "5 eV": 7.5}, "plasmonic_quality_−ε1/ε2_at_633_nm": 0.1, "colour_CIELAB": {"L*": 82, "a*": 0, "b*": 4, "C*": 4}, "sunlight_absorbed_by_an_opaque_piece_percent": 40, "daylight_through_a_10_nm_film_percent": 18, "width_of_hyperbolic_range_eV": 0.0, "absorption_of_a_small_sphere_in_water_um2_per_um3": {"400 to 700 nm": 13, "700 to 1350 nm": 3.7}, "mean_interband_ε2_from_800_to_2500_nm": 36}, "ground_state": {"method": "r²SCAN", "program": "dft", "energy_above_hull_meV_per_atom": 65, "magnetic_order": "none"}, "notes_on_the_results": {"notes": ["The free electrons' plasma energy is 3.62 eV (3.8 along b, 3.7 at 23° from a and 3.3 at 39° from c). The plasmon is given for light polarised in the direction in which the crystal conducts best. That polarisation's ε₁ first rises through zero at 0.80 eV, but with an ε₂ of 33 that is too damped to count as a plasmon. The lowest zero that is sharp, or has little loss, is the plasmon at 14.14 eV.", "Up to 8 eV, the mean ε₂ of the transitions between bands has a local peak of 43 at 1.1 eV. For light polarised in the direction in which the crystal conducts best, the ε₂ of the transitions between bands is already over 1 at 0.3 eV, the lowest energy that is looked at, so no onset is given. A clear window, in which it stays under 1 just above the plasmon, is looked for only where the plasmon lies under 5 eV.", "At 633 nm, by axis, ε is −13 + 31i at 17° from a, −0.18 + 32i at 33° from c and 4.0 + 24i along b. Depending on the polarisation, the reflectance runs from 54 to 68%, a contrast of 14 points.", "The absorption of a small sphere of it in water has no strong, clear peak between 0.5 and 5 eV, but rises to 71 μm² per μm³ by 5 eV. The sphere's plasmon needs ε₁ near −3.5 and a small ε₂.", "From 1.18 eV to 2.49 eV, ε₁ is negative for one polarisation and positive for another, and that is the widest of several such stretches. But to count as hyperbolic it has to be larger in size than ε₂ in both, and no such range is 0.05 eV wide. Within that stretch it comes nearest at 1.52 eV, where ε is −9.6 + 38i at 26° from a and 15 + 35i at 42° from c."]}, "run_times": {"this_property": ["r²SCAN single point with independent-particle optics (9 atoms, 384 k-points, 123 bands, k·p interpolation between the k-points): 3.8 min on 4 vCPUs (Intel Xeon)."]}}